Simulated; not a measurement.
{"formula": "Ag2CuTaS4", "space_group": "Pmn2_1", "property": "relaxed structure and formation energy", "method": {"name": "r²SCAN", "program": "dft", "known_error": "On compounds other than oxides and halides in our tests, it missed measured formation enthalpies by 0.06 eV per atom and volumes by 1.6% on average. Its competing phases and elements may have used any of our builds. Put on one zero, their energies agreed within 0.13 meV per atom in nine of ten, but about one magnetic run in fifty ended in another state."}, "notes": ["A learned potential took the relaxation's first steps, and DFT finished it. No distortion of lower symmetry was looked for, except any that an order of spins or orbitals brings, so the crystal may be unstable against one.", "The values with spin–orbit coupling rest on a further run, with no atom moved. All the others leave it out.", "The hull is built from a list of measured and predicted phases of these elements, in the same method. Most of those were relaxed by a learned potential and then loosely by DFT, which in a few left the potential's cell as it was.", "In our tests the cohesive energies of 22 transition metals missed by 0.4 eV per atom on average, and a compound carries its elements' errors in proportion.", "A label such as S1 counts that element's sites, in the structure's order.", "The formation energy is relative to fcc Ag, fcc Cu, bcc Ta and orthorhombic S₈.", "Our list of phases has no other structure of this formula, so none was compared.", "r²SCAN puts Cu's and Ag's filled d levels too high, so such a compound's gap is typically 0.6 to 1.1 eV too narrow, and can close."], "structure": {"cell": {"a": 7.599, "b": 6.883, "c": 6.627}, "sites": [["Ag", "4b", 0.2477, 0.183, 0], ["Cu", "2a", 0, 0.6635, 0.0159], ["Ta", "2a", 0, 0.333, 0.5264], ["S", "2a", 0, 0.3676, 0.1848], ["S", "2a", 0, 0.6333, 0.6731], ["S", "4b", 0.2473, 0.8293, 0.1214]], "relaxed_in": "r²SCAN", "before_relaxation": {"source": "a calculated one from the Alexandria database", "space_group": "Pmn2_1", "cell": {"a": 7.687, "b": 6.938, "c": 6.664}, "sites": [["Ag", "4b", 0.2473, 0.1811, 0], ["Cu", "2a", 0, 0.6632, 0.0137], ["Ta", "2a", 0, 0.3337, 0.5249], ["S", "2a", 0, 0.3665, 0.183], ["S", "2a", 0, 0.6346, 0.6698], ["S", "4b", 0.2478, 0.827, 0.1205]]}}, "values": {"formation_energy_eV_per_atom": -0.594, "energy_above_hull_meV_per_atom": 30, "cohesive_energy_eV_per_atom": 4.27, "band_gap_eV": 1.47, "gap_is_direct": false, "least_direct_gap_eV": 1.68, "density_g_per_cm3": 5.64, "volume_Å3_per_atom": 21.67, "magnetic_order": "none", "formation_energy_with_spin_orbit_eV_per_atom": -0.591, "band_gap_with_spin_orbit_eV": 1.46, "least_direct_gap_with_spin_orbit_eV": 1.65, "dimensions_of_bonding": 3, "is_polar": true, "nearest_neighbours_Å": {"Cu–S": 2.28, "Ta–S": 2.28, "Ag–S": 2.51}, "neighbours": {"Ag": "4 S at 2.51 to 2.58 Å [AgS₄ tetrahedron, angles 95 to 120°]", "Cu": "4 S (1 at 2.28, 2 at 2.31 and 1 at 2.32 Å) [CuS₄ tetrahedron, angles 107 to 114°]", "Ta": "4 S (2 at 2.28 and 2 at 2.31 Å) [TaS₄ tetrahedron]", "S1": "1 Ta at 2.28 Å, 1 Cu at 2.32 Å and 2 Ag at 2.58 Å", "S2": "1 Cu at 2.28 Å, 1 Ta at 2.28 Å (Cu–S–Ta 120°) and 2 Ag at 2.57 Å", "S3": "1 Cu at 2.31 Å, 1 Ta at 2.31 Å and 2 Ag at 2.51 and 2.56 Å"}, "shortest_distances_of_other_pairs_Å": {"Ag–Ag": 3.76, "Cu–Ta": 3.8, "Ag–Ta": 3.8, "Ag–Cu": 3.81}, "lowest_mixture_of_other_formulas": [{"formula": "Ag3TaS4", "space_group": "P-43m", "share_of_atoms": 0.667, "formation_energy_eV_per_atom": -0.575, "structure_is_by_analogy": true}, {"formula": "Cu3TaS4", "space_group": "P-43m", "share_of_atoms": 0.333, "formation_energy_eV_per_atom": -0.722, "structure_is_from": "the Materials Project"}], "energy_above_that_mixture_meV_per_atom": 30}, "notes_on_the_results": {"notes": ["Through its 4 S, Ag shares corners with 4 Ag (Ag–S–Ag 94 to 110°), 4 Cu and 4 Ta. Through its 4 S, Cu shares corners with 8 Ag and 4 Ta. Through its 4 S, Ta shares corners with 8 Ag and 4 Cu.", "No moments survive from a start with parallel spins.", "The band gap is indirect, from the zone-boundary point k = (0, 0.5, 0) to the zone-boundary point k = (0, 0, 0.5). The least direct gap lies at the zone-boundary point k = (0, 0.5, 0). Here k is in the reciprocal axes of the conventional cell."]}, "run_times": {"relaxation_and_ground_state": ["The learned potential PET-MAD, first guess at the structure, which DFT may not use (16 atoms): 14 s on 4 vCPUs (AMD EPYC).", "r²SCAN single point, 3 runs (16 atoms): from 13 s (3×3×3 k-mesh) to 32 s (120 k-points) on 4 vCPUs (AMD EPYC), summing to 71 s.", "r²SCAN relaxation (16 atoms, 36 k-points, 6 steps): 30 s on 4 vCPUs (AMD EPYC).", "r²SCAN single point with band energies (16 atoms, 36 k-points, bands at 67 k-points): 14 s on 16 vCPUs (AMD EPYC).", "r²SCAN single point with band energies, 2 runs (16 atoms, 36 k-points): 23 s (bands at 16 k-points) and 30 s (bands at 31 k-points) on 4 vCPUs (AMD EPYC).", "r²SCAN+SOC single point with band energies (16 atoms, 3×3×3 k-mesh, bands at 11 k-points): 20 s on 16 vCPUs (AMD EPYC).", "Together these used 20 vCPU-minutes."]}}